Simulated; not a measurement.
{"step": "CH3CH2CHCH2* → CH3CHCHCH2* + H*", "face": "Rh(211)", "about": "Part of a network of reactions for the thermal atomic layer deposition of Rh on itself. The slab was cut from the crystal at rev-vdW-DF2's lattice (a = 3.811 Å), and is 8.4 Å thick, with its lowest 50% of atoms held. It has (111) terraces three atoms wide, between (100) steps. In rev-vdW-DF2's tests of this slab with Cl, CO and an adatom, a finer k-mesh than the energies' moved an energy of adsorption by up to 0.02 eV (1.3%), a wider cell (where the site was the same) by 0.006 eV (0.4%), and more held layers by 0.03 eV (1.7%), where the percentages are of those energies' mean size. The clean slab has no moment in rev-vdW-DF2, but r²SCAN+rVV10 has a magnetic state that is 2 meV an atom lower, which isn't used.", "method": "Plane-wave PAW DFT in our DFT code. rev-vdW-DF2 made the structures and vibrations, from starts that learned potentials proposed, and r²SCAN+rVV10, optB88-vdW and RPBE are single points on those structures. optB88-vdW is close kin to rev-vdW-DF2, so their agreement shows little, and RPBE has no dispersion, so it binds large fragments too weakly. A star marks what is adsorbed. Each fragment is alone in its cell on a clean face, where a film that grows is crowded and rough. Energies are electronic, with no zero-point energy unless they say so. The slab is Rh72, with its lowest 36 atoms held, in a cell of 1.07 nm² by 25 Å, with a dipole correction. Its k-mesh is 2×2 shifted for structures and 3×3 for energies, which are extrapolated from a Gaussian smearing of 0.2 eV. Each energy had a search for lower electronic states. rev-vdW-DF2's also tested for a magnet, and the other methods have spin only where it found one. Wavenumbers are with the slab held still, so by the reduced mass the stretch of a bond to one of its atoms is too low, by up to about half where that atom is much the lighter. Reactants and products are each at their lowest found, and apart, from runs that aren't among those timed here. Free molecules and solids were relaxed in rev-vdW-DF2 too, in cells and meshes of their own, and each method has one cutoff for them and the slab. Atoms count as bonded within 1.22 times the sum of their covalent radii plus 0.1 Å, and hollows of different stacking aren't told apart.", "search": "The learned potential PET-MAD began 18 scans and 40 guesses with the bonds half made, and refined the lowest, which it also tried at 24 other places. Another learned potential climbed from 32 copies of the lowest tops. DFT tried 3 of the lowest paths, and a lower one may exist. Moves between sites and conformers are taken to be faster than the step. One calculator jumped between all these structures, which is the likely cause of any warning on its trajectory's energy.", "known_errors": ["Against 15 barriers of small molecules on Ru, Rh, Ir and NiAl, derived from measurements (three are those of functionals that match molecular beams, one of them RPBE), the mean absolute error was 0.41 eV (46% of the mean size) in rev-vdW-DF2, 0.50 (55%) in r²SCAN+rVV10, 0.35 (39%) in optB88-vdW and 0.16 (18%) in RPBE. On average rev-vdW-DF2 put the 7 from the gas 0.56 eV (77%) too low, the 5 splittings on the surface 0.29 eV (31%) too low and the 3 recombinations 0.28 eV (22%) too high. In rev-vdW-DF2, 29 differences between them of over 0.2 eV (0.87 on average) were 58% off, and 86% had the right sign. So rev-vdW-DF2 missed our pass mark (0.2 eV and 25%, with differences under 50% off and 85% right in sign). RPBE met it. Trends between faces are barely tested. No measured case had a halogen, a precursor or a large ligand, or was on Mo or a silicide.", "A random 162 steps were searched again on PET-MAD alone, about three times as hard and from another seed. In rev-vdW-DF2 its top was over 0.1 eV lower (about 14% of a typical barrier) in 24, and that much higher in 11. Only 10 of the lower ones were converged saddles that lead to the products, and those were at most 0.5 eV lower.", "As a test of the program alone, VASP made r²SCAN+rVV10 single points on the same structures for 1099 steps of smaller fragments without spin. Its barriers differed from our DFT code's by a mean 0.004 eV (0.6% of their mean size), and by at most 0.03."], "outcome": "The top is a saddle that was converged on DFT's forces, with a negative curvature along its mode. DFT relaxations from its two sides gave the structures before and after it. Those could stop at 0.05 eV/Å, so either may be a shelf and no true minimum.", "top_above_the_reactants_eV": {"rev-vdW-DF2": 0.12, "r²SCAN+rVV10": 0.15, "optB88-vdW": 0.15, "RPBE": 0.16, "range": "0.04 eV, 28% of their mean size (0.03 eV without RPBE)"}, "top_above_the_free_molecule_eV": {"rev-vdW-DF2": -1.66, "r²SCAN+rVV10": -1.97, "optB88-vdW": -1.58, "RPBE": -0.53, "range": "1.44 eV, 100% of their mean size (0.39 eV without RPBE)", "signs": "agree"}, "reaction_energy_eV": {"rev-vdW-DF2": -0.55, "r²SCAN+rVV10": -0.6, "optB88-vdW": -0.54, "RPBE": -0.44, "range": "0.16 eV, 30% of their mean size (0.06 eV without RPBE)", "signs": "agree"}, "rates": {"about": "By transition-state theory, at kT/h over the highest in free energy of the top and the two sides, with no tunnelling, diffusion or count of equivalent paths. Where two fragments meet, a constant is per site, and is to be multiplied by both coverages. The adsorbate's atoms vibrate harmonically on a rigid slab, with imaginary modes and those under 50 cm⁻¹ raised to that, which understates the entropy of what is loosely bound.", "°C": [200, 300, 400], "forward": {"rev-vdW-DF2_zero_point_change_to_the_top_eV": -0.11, "rev-vdW-DF2_prefactor_over_the_top_at_300_°C_per_s": "6.7e+12", "log10_rate_constant_per_s": {"rev-vdW-DF2": [12.6, 12.7, 12.8], "r²SCAN+rVV10": [12.3, 12.4, 12.5], "optB88-vdW": [12.3, 12.4, 12.5], "RPBE": [12.2, 12.4, 12.5], "range": [0.4, 0.3, 0.3], "range_without_RPBE": [0.3, 0.3, 0.3]}}, "backward": {"rev-vdW-DF2_zero_point_change_to_the_top_eV": 0.02, "rev-vdW-DF2_prefactor_over_the_top_at_300_°C_per_s": "4.8e+12", "log10_rate_constant_per_s": {"rev-vdW-DF2": [5.2, 6.5, 7.5], "r²SCAN+rVV10": [4.4, 5.8, 6.9], "optB88-vdW": [5.0, 6.4, 7.3], "RPBE": [6.0, 7.2, 8.0], "range": [1.6, 1.4, 1.1], "range_without_RPBE": [0.8, 0.7, 0.6]}}, "from_the_gas": {"about": "Of an ideal gas that is trapped at every collision, and then either leaves or takes this step, on 15 sites a nm².", "collisions_per_site_and_s_at_10_Pa": [11000.0, 9800.0, 9000.0], "log10_chance_per_collision": {"rev-vdW-DF2": [0.0, 0.0, 0.0], "r²SCAN+rVV10": [0.0, 0.0, 0.0], "optB88-vdW": [0.0, 0.0, 0.0], "RPBE": [0.0, -0.1, -0.3], "range": [0.0, 0.1, 0.3], "range_without_RPBE": [0.0, 0.0, 0.0]}}}, "in_rev-vdW-DF2": {"apart": {"CH3CH2CHCH2*": "C to 2 Rh; C to 1 Rh; H to 1 Rh", "CH3CHCHCH2*": "C to 1 Rh (×3)", "H*": "H to 2 Rh"}, "along_the_path": {"before": {"eV_against_the_top_on_the_structures_mesh": -0.03, "parting_C6–H8_Å": 1.21, "bonded": "C to 1 Rh (×3); H to 1 Rh"}, "top": {"eV_against_the_top_on_the_structures_mesh": 0.0, "parting_C6–H8_Å": 1.4, "bonded": "C to 1 Rh (×3); H to 1 Rh"}, "after": {"eV_against_the_top_on_the_structures_mesh": -0.48, "parting_C6–H8_Å": 2.52, "bonded": "C to 1 Rh (×2); C to 2 Rh; H to 3 Rh"}}, "at_the_top": {"bonds_to_the_slab_Å": {"C1–Rh(s)": [2.09], "C4–Rh(s)": [2.2], "C6–Rh(s)": [2.27], "H8–Rh(s)": [1.72]}, "own_bonds_Å": {"C1–C4": 1.45, "C4–C6": 1.46, "C6–H8": 1.4, "C6–C9": 1.51}, "bader_charge_e": -0.02, "bader_charges_e": {"C1": -0.11, "C4": -0.08, "C6": -0.06, "C9": 0.03}, "work_function_eV": {"clean": 5.15, "with_it": 4.37}, "d_band_centre_of_the_bonded_atoms_when_clean_eV": -1.6, "largest_move_of_a_slab_atom_Å": 0.13, "wavenumbers_cm-1": "556i 42 66 98 177 216 275 335 431 508 534 597 666 835 873 926 978 1004 1036 1111 1160 1193 1321 1355 1370 1417 1431 1445 1620 2937 2971 2976 3005 3017 3025 3048", "structure_Å": "C1 0.00 0.00 1.99; H2 -0.74 -0.51 2.62; H3 0.01 1.09 2.11; C4 1.31 -0.61 1.87; H5 2.14 0.08 1.70; C6 1.66 -1.94 2.36; H7 2.66 -1.94 2.83; H8 2.19 -2.80 1.38; C9 0.64 -2.79 3.09; H10 0.46 -2.37 4.09; H11 -0.31 -2.84 2.55; H12 1.01 -3.82 3.21; Rh(s) -0.70 -0.30 0.04; Rh(s) 1.46 -1.92 0.10"}}, "notes": ["No barrier was sought between the gas and its adsorbed state."], "run_times": ["a search for a fragment's poses with the learned potential PET-MAD (84 atoms): 683 s on 16 vCPUs (Intel Xeon).", "a search for a step's saddles with the learned potential PET-MAD (84 atoms): 1,172 s on 16 vCPUs (AMD EPYC).", "rev-vdW-DF2 search for a saddle and its ends in our DFT code, with the learned potential PET-MAD choosing the steps, 2 runs (84 atoms): 274 to 905 s each on 16 vCPUs (AMD EPYC, Intel Xeon).", "rev-vdW-DF2 relaxation of a slab in our DFT code (72 atoms): 34 s on 16 vCPUs (AMD EPYC).", "rev-vdW-DF2 single point on a slab in our DFT code, with a search for lower electronic states, 3 runs (72 to 84 atoms): 25 to 734 s each on 16 vCPUs (AMD EPYC, Intel Xeon).", "r²SCAN+rVV10 single point on a slab in our DFT code, with a search for lower electronic states, 2 runs (72 to 84 atoms): 122 to 643 s each on 16 vCPUs (AMD EPYC, Intel Xeon).", "optB88-vdW single point on a slab in our DFT code, with a search for lower electronic states, 2 runs (72 to 84 atoms): 38 to 84 s each on 16 vCPUs (AMD EPYC, Intel Xeon).", "RPBE single point on a slab in our DFT code, with a search for lower electronic states, 2 runs (72 to 84 atoms): 29 to 134 s each on 16 vCPUs (AMD EPYC, Intel Xeon).", "searches for saddles and their ends with a learned potential, and not DFT (84 atoms): 20 s on one shared H100.", "rev-vdW-DF2 force constants of an adsorbate by finite differences in our DFT code, 2 runs (84 atoms): 667 to 1,780 s each on 16 vCPUs (AMD EPYC, Intel Xeon)."]}